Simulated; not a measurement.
{"formula": "Ti3CSe3", "space_group": "P2_1/m", "property": "orbital make-up of the electronic states", "method": {"name": "r²SCAN, with Löwdin's projections of the states", "program": "our DFT code", "known_error": "In our tests on 61 crystals, our DFT code and VASP agreed within 0.05 eV on a centre and 1 point on a share nine times in ten, but another choice of orbitals often changes a share by 10 to 60% of itself, and typically moves a centre by 0.1 eV, or by 0.3 for an early metal's d and 0.7 for a metal's p."}, "notes": ["Our DFT code projects the states on free atoms' orbitals, made orthogonal by Löwdin's method, and our own script averages over energy, so counts and shares are approximate.", "A shell's centre is the mean energy of the middle 80% of its filled states, over all its element's atoms, and its marks are the means around their 10% and 90% points. Its count includes its share of the bonds, so a formally empty shell has one too.", "Energies are from the Fermi level, and states are counted down to −17 eV. A shell may have gaps between its marks, so its centre is a mean and needn't be a level. Weight in a distant band can pull a mark far out, and the centre too.", "Densities of states are of both spins, and are converged to about 5%, except beside narrow peaks and in dips. Those at the Fermi level are averaged over about 0.1 eV, so beside a steep edge they take in its tail.", "The rest of the states lies in shells that aren't named, such as most elements' outer s, or in no orbital, as between the atoms. Most metals' empty p shells aren't projected on, so their neighbours' counts and shares take in part of that weight.", "These states are calculated without spin–orbit coupling, which would split Se 4p."], "values": {"filled_shells": {"Ti 3d": {"electrons_per_atom": 2.8, "centre_eV": -2.77, "lower_mark_eV": null, "upper_mark_eV": -0.5}, "C 2p": {"electrons_per_atom": 3.4, "centre_eV": -3.55, "lower_mark_eV": -5.1, "upper_mark_eV": -2.6}, "Se 4p": {"electrons_per_atom": 4.5, "centre_eV": -3.27, "lower_mark_eV": -5.3, "upper_mark_eV": -1.4}}, "states_at_the_fermi_level_per_eV_per_atom": 0.29, "mean_states_per_eV_per_atom_in_ranges_from_the_fermi_level": {"−1.5 to 0 eV": 0.35, "−0.3 to 0 eV": 0.27, "0 to 0.3 eV": 0.25, "0 to 1.5 eV": 0.58}, "shares_at_the_fermi_level_percent": {"Ti 3d": 82, "Se 4p": 15, "C 2p": 1, "the rest": 2}, "states_at_the_fermi_level_per_eV_per_atom_of_its_element": {"Ti 3d": 0.54, "C 2p": 0.023, "Se 4p": 0.1}}, "structure": {"cell": {"a": 7.152, "b": 3.372, "c": 9.93, "beta": 91.09}, "sites": [["Ti", "2e", 0.0948, 0.25, 0.3961], ["Ti", "2e", 0.114, 0.25, 0.8294], ["Ti", "2e", 0.6925, 0.25, 0.3818], ["C", "2e", 0.1145, 0.25, 0.6174], ["Se", "2e", 0.1369, 0.25, 0.1307], ["Se", "2e", 0.6224, 0.25, 0.6254], ["Se", "2e", 0.6304, 0.25, 0.1335]], "relaxed_in": "r²SCAN", "starting_structure": "a calculated one from the Alexandria database"}, "ground_state": {"method": "r²SCAN", "program": "our DFT code", "energy_above_hull_meV_per_atom": 32, "magnetic_order": "none"}, "notes_on_the_results": {"notes": ["Part of Ti 3d lies far down, among the s bands, which pull its lower mark down to −7.2 eV, so that isn't given as a value.", "Within 1.5 eV of the Fermi level the density of states, per eV and atom and averaged over about 0.1 eV, is highest (1.09) at +1.45 eV. Within 1.5 eV of the Fermi level it is lowest (0.22) at −0.25 eV."]}, "run_times": {"this_property": ["Our DFT code, r²SCAN single point with density of states (14 atoms, 220 k-points, 1,197-point k-mesh for the density of states): 51 s on 16 vCPUs (AMD EPYC)."]}}